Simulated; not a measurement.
{"formula": "Ag2MgAlTe4", "space_group": "I-4", "property": "optical response and colour of a metal", "method": {"name": "r²SCAN+rVV10", "program": "dft", "known_error": "In our tests on 21 metals, its reflectance near 633 nm missed the measured one by 4 percentage points in the median, but by 19 to 28 in copper, TiN and AuAl₂, and in an earlier test by 38 in VN."}, "notes": ["The spectrum is that of independent particles, without local fields or spin–orbit coupling. The free electrons' damping isn't calculated, but taken as 0.1 eV. The transitions between bands are smeared by 0.1 eV, and their lifetimes, which would smooth peaks and dips, are left out.", "A reflectance is a flat surface's at normal incidence, and the colour is that of its mirror reflection in daylight. They and ε are means over polarisations. The film is free-standing and has that mean ε, and the sunlight is AM1.5G. The sphere is far smaller than the wavelength, and a value for a range is a mean over photon energy.", "r²SCAN+rVV10 puts the filled d bands of Ag too high, so any transitions from them begin too low, in a true metal by some tenths of an eV.", "The lowest plasmon is taken as the first energy at which ε₁ rises through zero with an ε₂ under 2, or under 5 if that zero is sharp. The strongest peak of energy loss can lie far higher. Over 8 eV ε₁ often grazes zero, so the plasmon can be many eV wide, and another zero could have counted. Its energy hasn't been tested against measurement."], "values": {"unscreened_plasma_energy_of_free_electrons_eV": 2.1, "polarisation_of_plasmon_and_onset": "none, as they are those of the mean ε", "lowest_plasmon_eV": 13.51, "interband_onset_eV": null, "reflectance_percent": {"450 nm": 23, "550 nm": 16, "633 nm": 15, "650 nm": 14}, "permittivity_at_633_nm": {"ε1": 4.8, "ε2": 0.98}, "interband_ε2": {"0.5 eV": 12, "0.75 eV": 7.8, "1 eV": 3.9, "1.25 eV": 2.7, "1.5 eV": 1.1, "2 eV": 0.98, "3 eV": 2.3, "5 eV": 9.7}, "colour_CIELAB": {"L*": 47, "a*": 2, "b*": -12, "C*": 12}, "sunlight_absorbed_by_an_opaque_piece_percent": 77, "daylight_through_a_10_nm_film_percent": 87, "width_of_hyperbolic_range_eV": 0.0, "absorption_of_a_small_sphere_in_water_um2_per_um3": {"400 to 700 nm": 2.3, "700 to 1350 nm": 12}, "mean_interband_ε2_from_800_to_2500_nm": 4.8}, "structure": {"cell": {"a": 6.362, "c": 12.329}, "sites": [["Ag", "2a", 0, 0, 0], ["Ag", "2c", 0, 0.5, 0.25], ["Mg", "2b", 0, 0, 0.5], ["Al", "2d", 0, 0.5, 0.75], ["Te", "8g", 0.2382, 0.2577, 0.8703]], "relaxed_in": "r²SCAN+rVV10", "starting_structure": "a calculated one from the Alexandria database"}, "ground_state": {"method": "r²SCAN+rVV10", "program": "dft", "energy_above_hull_meV_per_atom": 80, "magnetic_order": "none"}, "notes_on_the_results": {"notes": ["The free electrons' plasma energy is 2.10 eV (2.1 across c and 2.2 along c). The mean ε₁ first rises through zero at 1.22 eV, but with an ε₂ of 3.2 that is too damped to count as a plasmon. With such a loss a zero counts only if its width is under a fifth of its energy, and this one's width is 1.07 eV. The lowest zero that is sharp, or has little loss, is the plasmon at 13.51 eV.", "Up to 8 eV, the mean ε₂ of the transitions between bands has local peaks of 1.0 at 2.0 eV and 12 at 4.6 eV. It is already over 1 at 0.3 eV, the lowest energy that is looked at, so no onset is given. But it falls under 1 higher up. Counting only energies below 5 eV, it stays there longest from 2.07 eV, and that stretch ends at 2.88 eV. A clear window, in which it stays under 1 just above the plasmon, is looked for only where the plasmon lies under 5 eV.", "Between 0.5 and 5 eV, a small sphere of it in water absorbs with its most prominent peak at 1.06 eV, where its cross-section for each volume is 20 μm² per μm³ and ε is −2.4 + 3.2i for the polarisation that absorbs most. By 5 eV that cross-section has risen further, to 38. The sphere's plasmon needs ε₁ near −3.5 and a small ε₂.", "From 1.04 eV to 1.23 eV, ε₁ is negative for one polarisation and positive for another, and that is the widest of several such stretches. But to count as hyperbolic it has to be larger in size than ε₂ in both, and no such range is 0.05 eV wide. Within that stretch it comes nearest at 1.23 eV, where ε is 0.17 + 3.6i across c and −0.10 + 2.1i along c."]}, "run_times": {"this_property": ["r²SCAN+rVV10 single point with independent-particle optics (8 atoms, 245 k-points, 126 bands, k·p interpolation between the k-points): 1.7 min on 4 vCPUs (AMD EPYC)."]}}